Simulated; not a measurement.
{"formula": "Rb4InAsCl12", "space_group": "P4/mmm", "property": "refractive index and optical absorption", "method": {"name": "r²SCAN+rVV10 by independent particles, moved to HSE06's gap, without excitons, local fields, phonons or spin–orbit coupling", "program": "dft", "known_error": "In our tests on 54 crystals with direct gaps over 1.2 eV, it missed the refractive index measured below the gap by 3% on average, while Abbe numbers were about a quarter too high, and absorption near the edge was often only half the measured."}, "notes": ["The onsets share the error of HSE06's gap. In our tests on 31 oxides and halides of Zn, Cd, Ga, In, Ge, Sn or Sb, HSE06's gap was nearly always narrower than the measured one, by 0.55 eV on average."], "caution": "Some of these results are doubtful; see the notes after them.", "values": {"refractive_index_at_long_wavelengths": 1.84, "electronic_permittivity": 3.39, "refractive_index_at_589_nm": 2.13, "refractive_index_at_589_nm_by_polarisation": {"across c": 2.04, "along c": 2.31}, "birefringence_at_long_wavelengths": 0.017, "birefringence_at_589_nm": 0.267, "abbe_number": null, "onset_of_direct_absorption_at_1_per_μm_eV": 1.96, "onset_above_band_gap_eV": 0.38, "onset_of_direct_absorption_at_10_per_μm_eV": 2.39, "direct_absorption_at_589_nm_per_μm": 5.0, "efficiency_of_an_ideal_solar_cell_0.5_μm_thick_by_direct_absorption_percent": 18.6}, "structure": {"cell": {"a": 7.097, "c": 9.693}, "sites": [["Rb", "4i", 0, 0.5, 0.2308], ["In", "1a", 0, 0, 0], ["As", "1d", 0.5, 0.5, 0.5], ["Cl", "2g", 0, 0, 0.2633], ["Cl", "2h", 0.5, 0.5, 0.2669], ["Cl", "4j", 0.2498, 0.2498, 0], ["Cl", "4k", 0.2732, 0.2732, 0.5]], "relaxed_in": "r²SCAN+rVV10", "starting_structure": "a guess, made by putting other elements into another crystal's structure, and relaxing or resizing it with learned potentials"}, "ground_state": {"method": "r²SCAN+rVV10", "program": "dft", "energy_above_hull_meV_per_atom": 0, "magnetic_order": "none"}, "notes_on_the_results": {"notes": ["Every transition is moved up by 0.85 eV, which makes the least direct gap 1.58 eV, as in HSE06. That is also its band gap. The calculated cell is nearly 4 copies of a smaller one, whose bands it folds together, so the least direct gap here may be an indirect gap of that smaller cell.", "The transition across r²SCAN+rVV10's least direct gap, at Γ in this cell's folded zone, is forbidden or nearly so: its Kane energy 2|p|²/m is under 0.01 eV. No transition at that point up to 3.0 eV higher has a mean Kane energy of 1 eV.", "Direct absorption that is under 1 per μm, but can still matter in a thick piece, begins at the least direct gap of 1.58 eV.", "Some polarisation reaches 1 per μm at 1.95 eV, and at 2.06 eV all of them do, a spread of 0.11 eV. By axis, it is first reached at 1.95 eV across c and 2.06 eV along c.", "Up to 9 eV, the mean ε₂, smoothed by 0.1 eV, has 5 peaks, of which the lowest in energy and the most prominent are 2.0 at 2.5 eV, 1.3 at 6.6 eV, 4.1 at 7.4 eV and 4.0 at 8.4 eV.", "Light of 589 nm lies above the direct gap, so the index there is the real part of a complex one, which we haven't tested and which can change fast with the wavelength. The mean index doesn't rise from 656 nm to 486, where it is 2.04 and 1.47, so it has no Abbe number.", "Sunlight (AM1.5G) offers 26.1 mA/cm² above the band gap of 1.58 eV, of which a film 500 nm thick on a mirror, with no reflection at its front, absorbs 15.9. With only the radiative loss of a perfect absorber with that gap, a film's efficiency would be 18.6%. That is as uncertain as the absorption near the edge.", "The shift exceeds the gap that it corrects, so the strength of the absorption near the edge is uncertain.", "The remaining notes are on the crystal's structure and ground state.", "At its size, the gap in r²SCAN+rVV10 is typically 20 to 40% too narrow, by our tests, and can be under half the real one."]}, "run_times": {"this_property": ["HSE06 single point (18 atoms, 32 k-points): 25 s on 16 vCPUs (Intel Xeon).", "r²SCAN+rVV10 single point with independent-particle optics (18 atoms, 64 k-points, 162 bands, k·p interpolation between the k-points): 2.4 min on 4 vCPUs (Intel Xeon).", "r²SCAN+rVV10 single point with independent-particle optics (18 atoms, 64 k-points, 1 k-point for the optics, 28 empty bands): 62 s on 4 vCPUs (Intel Xeon).", "Together these used 20 vCPU-minutes."]}}